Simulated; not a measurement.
{"formula": "Ti2TaSn", "space_group": "Cmcm", "property": "electric field gradients and quadrupole couplings", "method": {"name": "r²SCAN", "program": "dft", "known_error": "In our tests on 74 crystals, 83 quadrupole couplings of various elements lay typically 10% from the measured ones, and within 25% four times in five, though small ones can be far off."}, "notes": ["The gradients are for atoms at rest. Vzz is the tensor's principal value of largest size. A coupling is the size of eQVzz/h, for the isotope's tabulated quadrupole moment Q (Stone, IAEA, INDC(NDS)-0833, 2021).", "Spin–orbit coupling is left out, which can move the gradients at and beside Ta and Sn. In our tests it moved some heavy elements' by next to nothing, and Bi's in Bi₂Se₃ by over half."], "caution": "Some of these results are doubtful; see the notes after them.", "values": {"sites": {"Ti": {"Vzz_1e21_V_per_m2": 3.75, "asymmetry": 0.86, "Vzz_axis": "towards a neighbouring Sn", "isotope": "49Ti", "quadrupole_coupling_size_MHz": 22.4, "highest_NQR_line_MHz": 4.42}, "Ta": {"Vzz_1e21_V_per_m2": 13.0, "asymmetry": 0.03, "isotope": "181Ta", "quadrupole_coupling_size_MHz": 995, "highest_NQR_line_MHz": 213}, "Sn": {"Vzz_1e21_V_per_m2": -1.54, "asymmetry": 0.72}}}, "structure": {"cell": {"a": 6.264, "b": 9.669, "c": 4.726}, "sites": [["Ti", "8g", 0.2458, 0.1028, 0.25], ["Ta", "4c", 0, 0.3693, 0.25], ["Sn", "4c", 0, 0.8417, 0.25]], "relaxed_in": "r²SCAN", "starting_structure": "a calculated one, made by putting other elements into a structure from the Materials Project or the Crystallography Open Database and relaxing it with the learned potential PET-OMat"}, "ground_state": {"method": "r²SCAN", "program": "dft", "energy_above_hull_meV_per_atom": 0, "magnetic_order": "none"}, "notes_on_the_results": {"notes": ["At Ta and Sn, a coarser mesh of k-points may change the gradient by up to a quarter, or by 0.04 × 10²¹ V/m² where it is small.", "Where the asymmetry is near 1, Vzz's sign and axis say little.", "The remaining notes are on the crystal's structure and ground state.", "Learned potentials relaxed some other structures of this formula and put them higher, and DFT didn't calculate them, so one may still be lower."]}, "run_times": {"this_property": ["r²SCAN single point with electric field gradients, 2 runs (8 atoms): 19 s (2,808 k-points) and 24 s (1,408 k-points) on 16 vCPUs (AMD EPYC)."]}}